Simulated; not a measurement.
{"formula": "K2NaLuF6", "space_group": "Fm-3m", "property": "effective masses", "method": {"name": "r²SCAN without spin–orbit coupling or phonons, as the bare bands' conductivity masses, averaged over each edge's carriers at 300 K", "program": "The DFT code and BoltzTraP2 26.3.1", "known_error": "We have no test on bands as narrow as its holes', whose masses depend strongly on the functional, and whose real carriers often hop as small polarons, while in our tests the electrons' masses of 12 semiconductors were 8% off HSE06's."}, "notes": ["The distance to the next band is the least at one k-point, among the states within 0.1 eV of the edge.", "Spin–orbit coupling on its heavy atoms can change the masses markedly.", "r²SCAN puts lutetium's filled 4f level too high, so it may form the valence top here or mix into it, where a real crystal's doesn't.", "Values are capped at 50 mₑ. A heavier mass is only rough, and the interpolation's noise can make it far too light.", "The remaining notes are on the crystal's structure and ground state.", "r²SCAN puts Lu's filled 4f levels above fluorine's 2p band, so a fluoride's gap can be too narrow in r²SCAN. In our tests two Lu fluorides' gaps lay 1.2 to 1.3 eV under those with Y in place of Lu, against 0.2 to 0.3 in HSE06.", "The gap of a halide in r²SCAN is typically 25 to 35% too narrow, by our tests."], "values": {"electron_mass_mₑ": 0.56, "electron_density_of_states_mass_mₑ": 0.55, "effective_density_of_conduction_states_at_300_K_per_cm3": 1e+19, "conduction_bottom_at": "Γ", "distance_to_the_next_conduction_band_eV": 2.44, "hole_mass_mₑ": "over 50", "hole_density_of_states_mass_mₑ": "over 50", "valence_top_at": "Γ", "distance_to_the_next_valence_band_eV": 0.0}, "structure": {"cell": {"a": 8.648}, "sites": [["K", "8c", 0.25, 0.25, 0.25], ["Na", "4a", 0, 0, 0], ["Lu", "4b", 0.5, 0.5, 0.5], ["F", "24e", 0.2557, 0, 0]], "relaxed_in": "r²SCAN", "starting_structure": "a calculated one from the Open Quantum Materials Database"}, "ground_state": {"method": "r²SCAN", "program": "dft", "energy_above_hull_meV_per_atom": 30, "magnetic_order": "none"}, "notes_on_the_results": {"notes": ["Holes, whose edge lies at Γ: 56 mₑ in all directions. Their density-of-states mass, with all bands and valleys, is 51 mₑ. Three bands meet at the edge, to within 5 meV.", "The remaining notes are on the crystal's structure and ground state.", "Another structure of this formula, one built by analogy with a form of K₂NaInF₆, in space group P2_1/c, lies 18 meV per atom below the crystal."]}, "run_times": {"this_property": ["r²SCAN single point with band energies, 3 runs (10 atoms, 4×4×4 k-mesh): from 6 s (bands at 20 k-points) to 11 s (bands at 24 k-points) on 4 vCPUs, summing to 24 s.", "r²SCAN single point with band energies, 2 runs (10 atoms, 4×4×4 k-mesh, bands at 320 k-points): 5 to 19 s each on 16 vCPUs.", "BoltzTraP2, band interpolation and Boltzmann transport (10 atoms, 8 bands, 67 irreducible k-points): 6 s on 4 vCPUs (AMD EPYC).", "Together these used 8.4 vCPU-minutes."]}}